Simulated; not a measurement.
{"formula": "Sr3CrN4", "space_group": "Pbca", "property": "elastic stiffness", "method": {"name": "r²SCAN, from the stresses under strains of about 1% with the atoms relaxed, at 0 K", "program": "dft", "known_error": "In our tests of r²SCAN on semiconductors and insulators without moments, the bulk modulus was typically 6% from the measured one (167 crystals), and the shear modulus 4%, mostly too high (57)."}, "notes": ["The constants are the independent ones, in Voigt's notation, with x along a and y in the plane of a and b.", "The first three moduli are a polycrystal's, as Hill's means of Reuss's and Voigt's bounds, and they give the sound speeds and the Debye temperature. The hydrostatic bulk modulus is a single crystal's, in the limit of zero pressure. The minimum conductivity is Cahill's estimate of what vibrations alone would carry in the same solid fully disordered, at high temperature, and isn't the crystal's.", "An elastically stable crystal can still have unstable vibrations.", "The remaining notes are on the crystal's structure and ground state.", "The gap in r²SCAN is typically 20 to 30% too narrow, by our tests."], "structure": {"cell": {"a": 9.559, "b": 11.228, "c": 10.17}, "sites": [["Sr", "8c", 0.0292, 0.1061, 0.1279], ["Sr", "8c", 0.1275, 0.6443, 0.0272], ["Sr", "8c", 0.1971, 0.114, 0.7188], ["Cr", "8c", 0.1957, 0.1117, 0.4016], ["N", "8c", 0.0694, 0.011, 0.3464], ["N", "8c", 0.1205, 0.221, 0.497], ["N", "8c", 0.1886, 0.5338, 0.5024], ["N", "8c", 0.2143, 0.6728, 0.2692]], "relaxed_in": "r²SCAN", "starting_structure": "a measured one from the Crystallography Open Database"}, "values": {"bulk_modulus_GPa": 72.3, "shear_modulus_GPa": 36.1, "young_modulus_GPa": 92.8, "poisson_ratio": 0.29, "elastically_stable": true, "elastic_constants_GPa": {"C11": 143, "C12": 36.1, "C13": 50.0, "C22": 102, "C23": 47.6, "C33": 152, "C44": 20.4, "C55": 46.4, "C66": 35.2}, "density_g_per_cm3": 4.51, "hydrostatic_bulk_modulus_GPa": 70.8, "bulk_modulus_bounds_GPa": [70.8, 73.9], "shear_modulus_bounds_GPa": [34.2, 38.0], "universal_anisotropy_index": 0.6, "bulk_over_shear_modulus": 2.0, "young_moduli_along_x_y_z_GPa": [122, 83.8, 122], "linear_compressibilities_along_x_y_z_per_TPa": [4.18, 6.91, 3.03], "longitudinal_sound_speed_km_per_s": 5.17, "transverse_sound_speed_km_per_s": 2.83, "mean_sound_speed_km_per_s": 3.15, "debye_temperature_K": 365, "minimum_lattice_thermal_conductivity_W_per_m_K": 0.91}, "ground_state": {"method": "r²SCAN", "program": "dft", "energy_above_hull_meV_per_atom": 0, "magnetic_order": "none"}, "run_times": {"this_property": ["r²SCAN relaxation in a fixed cell for the elastic constants, 4 runs (64 atoms, 3×3×3 k-mesh, 5 steps): 5 s each on one H100 GPU, summing to 20 s.", "r²SCAN relaxation in a fixed cell for the elastic constants, 3 runs (64 atoms, 3×3×3 k-mesh): from 42 s (3 steps) to 63 s (5 steps) on 16 vCPUs (AMD EPYC), summing to 2.8 min.", "Together these used 44 vCPU-minutes and 20 s of an H100."]}}